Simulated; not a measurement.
{"molecule": "Ir(acac)", "what": "How (acetylacetonato)iridium ionises, takes up an electron and breaks into ions, in the gas", "formula": "C5H7IrO2", "ligands": {"acac": "acetylacetonato"}, "about": "Each species is calculated as one molecule in vacuum, in its lowest form found. Molecules are chosen to fill series, and some have never been made.", "series": ["The ions of M(acac), in the gas", "The ions of IrX, in the gas", "The ions of Ir(acac)ₙ, in the gas", "The ions of Ir(acac)(C2H4)ₙ, in the gas", "The ions of Ir(acac)(CO)ₙ, in the gas", "Ions by the loss of acac from M(acac), in the gas", "Ions by the loss of X from IrX, in the gas", "Ions by the loss of acac from Ir(acac)ₙ, in the gas", "Ions by the loss of acac from Ir(acac)(C2H4)ₙ, in the gas", "Ions by the loss of acac from Ir(acac)(CO)ₙ, in the gas"], "method": {"program": "PySCF 2.15.1, with density fitting. Our own code converges most of its orbitals, by direct minimisation, moves the atoms, and does some of its sums in a faster order.", "structures": "Relaxed in ωB97X-D3(BJ) and def2-TZVP (def2-SVP on C and H past 12 atoms), with core potentials beyond Kr, and with diffuse s and p functions for an anion. Differences of its forces gave the harmonic vibrations. Hirshfeld's charges and spins rest on spherical, spin-restricted Hartree–Fock atoms in their ground configurations, with fractional fillings.", "search": "A neutral's shapes, conformers and spins were searched with the learned potential OrbMol-v2, and then with DFT. Each ion was relaxed in its likely spins, first in def2-SVP, from the neutral's structure, from forms that the potential proposed and, with up to 8 atoms, from stretched and bent ones. It's the lowest form that any start reached, even if its bonds changed. Other isomers weren't searched for, and may lie lower.", "energies": "Differences of single points on those structures, with all electrons and scalar relativity (X2C), in x2c-TZVPPall with diffuse s, p and d functions (on H, x2c-TZVPall with a diffuse s). Each electronic state is the lowest found in ωB97X-D3(BJ), and the other methods start from it. Open shells are unrestricted, and so is a singlet where that was found to lower it. The main method is ωB97M-V, whose VV10 term is added after convergence, and B2GP-PLYP is a double hybrid. Each species has the spin that is lowest in ωB97M-V, unless all three other functionals put another lower. PBE0, and r²SCAN more so, tend to spread a hole or an extra electron too widely, which makes such ions too stable. An anion counts only if it holds its electron, in ωB97M-V and at its own structure, since the energy of one that doesn't depends on the basis.", "CCSD(T)": "On BHandHLYP's determinant of the same state, in x2c-QZVPPall with diffuse s to f functions (on H, x2c-TZVPPall with diffuse s and p). The empty orbitals are cut to the natural ones with fillings over about 10⁻⁴, and MP2 adds the rest. The valence is correlated, with the outer core of groups 1 to 12 and the filled d shell of groups 13 and 14. It isn't extrapolated to a complete basis.", "shared_terms": "Every method's value includes the same spin–orbit shift, from two-component X2C with Boettger's screening, in a split-valence basis, with 30% exact and 70% non-collinear Slater exchange, whose spin part is scaled where a transition metal's spin would otherwise change. In tests that scaling itself lowered a state by up to 0.14 eV (2% of an ionisation energy), and which states had it isn't recorded. The shift can also miss much of a degenerate level's lowering, which matters most in small radicals of heavy metals. Adiabatic values and thresholds are for 0 K, with the same unscaled zero-point energies. Vertical ones have none. An affinity is positive where the anion lies below the neutral.", "neutrals_whose_search_was_refined_in_PBE0-D3(BJ)_in_dft": ["Ir(acac)", "acac"]}, "checks_against_measurements": ["On 24 measured vertical ionisation energies of transition metals' compounds (d⁰ and d¹⁰ halides and oxides, metallocenes and two carbonyls), ωB97M-V is off by a mean of 0.22 eV (2.3%), which passes the limit of 5% that was set beforehand, as do its trends. It had no case like this one, so this counts as unchecked.", "On 23 measured adiabatic ionisation energies of transition metals' compounds (small oxides, carbonyls, Cp compounds and three monofluorides), ωB97M-V is off by a mean of 0.22 eV (2.9%), which passes the limit of 5% that was set beforehand, as do its trends. It had no case like this one, so this counts as unchecked.", "On 36 measured adiabatic electron affinities of transition metals' compounds (mostly oxides and carbonyls, with only two halides), ωB97M-V is off by a mean of 0.20 eV (9.8%), which passes the limit of 12% that was set beforehand, as do its trends. It had no case like this one, so this counts as unchecked.", "On 14 measured vertical detachment energies (two thirds of them of metal halides' closed-shell anions), ωB97M-V is off by a mean of 0.13 eV (2.7%), but that is too few to judge. It gave no value for 1 more. Its mean signed error is -2.0%, and its largest is 0.22 eV. Its differences between related molecules are 17% off, and 5 of the 5 that are clearly not zero have the right sign. The other methods' mean errors are PBE0-D3(BJ) 11.1% on 14, r²SCAN-D4 15.0% on 14, B2GP-PLYP-D3(BJ) 5.4% on 14, CCSD(T) 1.2% on 14.", "On 16 measured thresholds of dissociative ionisation (of halomethanes, three hydrides and three carbonyls), ωB97M-V is off by a mean of 0.25 eV (2.1%), which passes the limit of 3% that was set beforehand, as do its trends. It had no case like this one, so this counts as unchecked.", "Vertical affinities and the other thresholds have no check of their own."], "check_of_the_search": "120 of these molecules, of up to 25 atoms, were drawn at random and calculated again from other starts, with twice the search. Of 63 main-group ones, 59 kept their ionisation energies and adiabatic affinity within 0.05 eV (about 0.5% of an ionisation energy), and in 1 a value changed by over 0.2 eV or only one search found the ion. Of 57 with a transition metal, 54 kept their ionisation energies and adiabatic affinity within 0.05 eV (about 0.5% of an ionisation energy), and in none a value changed by over 0.2 eV or only one search found the ion.", "check_in_a_second_code": "Psi4 1.11 repeated ωB97M-V's single points for 56 small molecules drawn at random, from its own first guess and with no search for the electronic state. Of 99 adiabatic ionisation energies and affinities, 88 agree within 0.02 eV (about 0.2% of an ionisation energy, or 1% of an affinity), and 9 differ by over 0.1 eV. In 8 of those Psi4's total energies are the higher, as they would be if it stopped in a higher state. The median difference is 0.3 meV. ", "doubts": ["Some of these results are doubtful; see the notes after them."], "ionisation": {"vertical_ionisation_energy": {"eV": {"ωB97M-V": 6.77, "PBE0-D3(BJ)": 6.8, "r²SCAN-D4": 6.88, "B2GP-PLYP-D3(BJ)": 6.97, "CCSD(T)": 7.04}, "agreement": "They agree on its sign, and span 0.27 eV (4% of ωB97M-V's).", "of_which_eV": {"spin–orbit": -0.17}}, "adiabatic_ionisation_energy": {"eV": {"ωB97M-V": 6.74, "PBE0-D3(BJ)": 6.78, "r²SCAN-D4": 6.85, "B2GP-PLYP-D3(BJ)": 6.94, "CCSD(T)": 7.02}, "agreement": "They agree on its sign, and span 0.28 eV (4% of ωB97M-V's).", "of_which_eV": {"zero-point": 0.0, "spin–orbit": -0.18}}, "the_ion's_relaxation_from_the_neutral's_structure_in_ωB97M-V_eV": -0.02, "the_orbital_that_is_emptied_in_ωB97M-V": {"percent_on": {"Ir 5d": 74, "Ir 6s": 22}, "rms_radius_Å": 1.3, "without_that_electron_it_is_a": "doublet"}}, "attachment": {"vertical_electron_affinity": {"eV": {"ωB97M-V": 0.17, "PBE0-D3(BJ)": 0.37, "r²SCAN-D4": 0.53, "B2GP-PLYP-D3(BJ)": 0.06, "CCSD(T)": 0.42}, "agreement": "They agree on its sign, and span 0.47 eV (276% of ωB97M-V's).", "of_which_eV": {"spin–orbit": -0.01}}, "adiabatic_electron_affinity": {"eV": {"ωB97M-V": 0.72, "PBE0-D3(BJ)": 0.67, "r²SCAN-D4": 0.74, "B2GP-PLYP-D3(BJ)": 0.63, "CCSD(T)": 0.73}, "agreement": "They agree on its sign, and span 0.11 eV (15% of ωB97M-V's).", "of_which_eV": {"zero-point": 0.09, "spin–orbit": 0.07}}, "anion's_vertical_detachment_energy": {"eV": {"ωB97M-V": 1.18, "PBE0-D3(BJ)": 1.36, "r²SCAN-D4": 1.54, "B2GP-PLYP-D3(BJ)": 1.41, "CCSD(T)": 1.56}, "agreement": "They agree on its sign, and span 0.38 eV (32% of ωB97M-V's).", "of_which_eV": {"spin–orbit": -0.23}}, "the_ion's_relaxation_from_the_neutral's_structure_in_ωB97M-V_eV": -0.38, "the_extra_electron's_orbital_in_the_relaxed_anion_in_ωB97M-V": {"percent_on": {"Ir 6s": 66, "Ir 5d": 8, "O 2p": 6, "beyond the free atoms' filled and partly filled shells": 17}, "rms_radius_Å": 2.0, "without_that_electron_it_is_a": "triplet"}}, "breaking": {"a_threshold_is": "The least energy that an electron has to bring, for two parts at rest in their lowest forms. An ion can appear later than that, since no barrier or rate of breaking is calculated, and attachment happens only at the molecule's resonances, which aren't calculated either. A negative threshold means that the step gives out energy. To break a bond into neutrals or an ion pair, an electron usually has to excite the molecule first, which can take several eV more than the energy given. Only the breaks that are listed were calculated, and another, such as one within a ligand or the loss of H2 or HX, may need less.", "breaks": [{"parts": [{"species": "Ir", "name": "iridium atom", "spins": {"Ir": "quartet", "Ir⁺": "quintet", "Ir⁻": "triplet"}, "in_ωB97M-V_eV": {"adiabatic ionisation energy": 8.86, "adiabatic electron affinity": 1.39}}, {"species": "acac", "name": "the neutral radical of the acetylacetonato ligand", "spins": {"acac": "doublet", "acac⁺": "singlet", "acac⁻": "singlet"}, "in_ωB97M-V_eV": {"adiabatic ionisation energy, to acac⁺ (rearranged)": 8.28, "adiabatic electron affinity": 2.71}, "notes": ["acac⁺ has 1 new O–C contact at a bonding distance (1.54 Å).", "In the search's def2-SVP, the lowest form with the neutral's bonds is a triplet 1.3 eV higher, which may not be a minimum."]}], "thresholds": [{"bond dissociation energy at 0 K": "Ir(acac) → Ir + acac", "eV": {"ωB97M-V": 3.09, "PBE0-D3(BJ)": 3.14, "r²SCAN-D4": 3.43, "B2GP-PLYP-D3(BJ)": 3.37, "CCSD(T)": 3.3}, "agreement": "They agree on its sign, and span 0.34 eV (11% of ωB97M-V's).", "of_which_eV": {"zero-point": -0.12, "spin–orbit": -0.36}}, {"dissociative ionisation": "e⁻ + Ir(acac) → Ir⁺ + acac + 2 e⁻", "eV": {"ωB97M-V": 11.96, "PBE0-D3(BJ)": 12.0, "r²SCAN-D4": 12.27, "B2GP-PLYP-D3(BJ)": 12.18, "CCSD(T)": 11.97}, "agreement": "They agree on its sign, and span 0.31 eV (3% of ωB97M-V's).", "of_which_eV": {"zero-point": -0.12, "spin–orbit": -0.3}, "dissociation_energy_of_Ir(acac)⁺_into_these_in_ωB97M-V_eV": 5.22}, {"dissociative ionisation": "e⁻ + Ir(acac) → Ir + acac⁺ (rearranged) + 2 e⁻", "eV": {"ωB97M-V": 11.38, "PBE0-D3(BJ)": 11.51, "r²SCAN-D4": 11.86, "B2GP-PLYP-D3(BJ)": 11.69, "CCSD(T)": 11.67}, "agreement": "They agree on its sign, and span 0.48 eV (4% of ωB97M-V's).", "of_which_eV": {"zero-point": -0.1, "spin–orbit": -0.36}, "dissociation_energy_of_Ir(acac)⁺_into_these_in_ωB97M-V_eV": 4.64}, {"dissociative attachment": "e⁻ + Ir(acac) → Ir⁻ + acac", "eV": {"ωB97M-V": 1.7, "PBE0-D3(BJ)": 1.73, "r²SCAN-D4": 1.84, "B2GP-PLYP-D3(BJ)": 1.87, "CCSD(T)": 1.64}, "agreement": "They agree on its sign, and span 0.23 eV (14% of ωB97M-V's).", "of_which_eV": {"zero-point": -0.12, "spin–orbit": -0.14}, "dissociation_energy_of_Ir(acac)⁻_into_these_in_ωB97M-V_eV": 2.42}, {"dissociative attachment": "e⁻ + Ir(acac) → Ir + acac⁻", "eV": {"ωB97M-V": 0.38, "PBE0-D3(BJ)": 0.46, "r²SCAN-D4": 0.73, "B2GP-PLYP-D3(BJ)": 0.56, "CCSD(T)": 0.55}, "agreement": "They agree on its sign, and span 0.35 eV (92% of ωB97M-V's).", "of_which_eV": {"zero-point": -0.11, "spin–orbit": -0.36}, "dissociation_energy_of_Ir(acac)⁻_into_these_in_ωB97M-V_eV": 1.11}, {"ion pair": "e⁻ + Ir(acac) → Ir⁺ + acac⁻ + e⁻", "eV": {"ωB97M-V": 9.24, "PBE0-D3(BJ)": 9.32, "r²SCAN-D4": 9.57, "B2GP-PLYP-D3(BJ)": 9.37, "CCSD(T)": 9.22}, "agreement": "They agree on its sign, and span 0.35 eV (4% of ωB97M-V's).", "of_which_eV": {"zero-point": -0.11, "spin–orbit": -0.3}}]}], "notes": ["In ωB97M-V the lowest dissociative ionisation here is e⁻ + Ir(acac) → Ir + acac⁺ (rearranged) + 2 e⁻, at 11.38 eV. It's the lowest in the other methods too.", "Of the thresholds given, the lowest whose ion keeps its own bonds is e⁻ + Ir(acac) → Ir⁺ + acac + 2 e⁻, at 11.96 eV.", "In ωB97M-V the lowest dissociative attachment here is e⁻ + Ir(acac) → Ir + acac⁻, at 0.38 eV. It's the lowest in the other methods too."]}, "structures": [{"species": "Ir(acac)", "spin": "singlet", "in_ωB97X-D3(BJ)": {"parts": [{"part": "Ir", "count": 1, "Hirshfeld_charge_e": 0.05}, {"part": "acac", "count": 1, "distances_Å": {"Ir–O": [1.916, 1.916]}, "Hirshfeld_charge_e": -0.05}], "angles_degrees": {"O–Ir–O": [101]}, "zero_point_energy_eV": 3.106, "atoms_Å": "Ir 0.000 0.000 0.000; C -3.173 1.381 -2.316; C -2.334 1.031 -1.114; O -1.198 0.507 -1.407; C -2.810 1.281 0.185; C -2.172 1.021 1.411; C -2.852 1.359 2.712; O -1.008 0.497 1.552; H -4.133 1.830 -2.029; H -3.360 0.472 -2.908; H -2.620 2.086 -2.956; H -3.800 1.732 0.250; H -2.958 0.445 3.317; H -3.842 1.805 2.554; H -2.224 2.062 3.282"}}, {"species": "Ir(acac)⁺", "spin": "doublet", "⟨S²⟩_in_ωB97M-V": 0.75, "spins_relaxed": ["doublet", "quartet"], "starts_relaxed": {"by the learned potential": 22, "by DFT": 3}, "in_ωB97X-D3(BJ)": {"parts": [{"part": "Ir", "count": 1, "Hirshfeld_charge_e": 0.68, "Hirshfeld_spin": 0.99}, {"part": "acac", "count": 1, "distances_Å": {"Ir–O": [1.914, 1.914]}, "Hirshfeld_charge_e": 0.32, "Hirshfeld_spin": 0.01}], "angles_degrees": {"O–Ir–O": [100]}, "zero_point_energy_eV": 3.106, "atoms_Å": "Ir 0.000 0.000 0.000; C -2.261 3.276 -1.233; C -1.907 1.987 -0.559; O -0.677 1.619 -0.765; C -2.842 1.280 0.210; C -2.663 0.071 0.895; C -3.774 -0.559 1.675; O -1.558 -0.612 0.929; H -3.300 3.563 -1.037; H -2.103 3.172 -2.318; H -1.584 4.068 -0.876; H -3.832 1.727 0.283; H -3.964 -1.570 1.283; H -4.693 0.036 1.623; H -3.461 -0.666 2.726"}}, {"species": "Ir(acac)⁻", "spin": "quartet", "⟨S²⟩_in_ωB97M-V": 3.76, "spins_relaxed": ["doublet", "quartet"], "electronic_energies_of_other_low_spins_over_this_one_eV": {"doublet": {"ωB97M-V": 0.14, "PBE0-D3(BJ)": 0.05, "r²SCAN-D4": -0.01, "B2GP-PLYP-D3(BJ)": 0.23}}, "starts_relaxed": {"by the learned potential": 28, "by DFT": 4}, "in_ωB97X-D3(BJ)": {"parts": [{"part": "Ir", "count": 1, "Hirshfeld_charge_e": -0.46, "Hirshfeld_spin": 2.81}, {"part": "acac", "count": 1, "distances_Å": {"Ir–O": [2.198, 2.204]}, "Hirshfeld_charge_e": -0.54, "Hirshfeld_spin": 0.19}], "angles_degrees": {"O–Ir–O": [87]}, "zero_point_energy_eV": 3.011, "atoms_Å": "Ir 0.000 0.000 0.000; C -3.543 1.567 -2.273; C -2.648 1.183 -1.100; O -1.544 0.672 -1.422; C -3.136 1.434 0.207; C -2.487 1.164 1.435; C -3.224 1.529 2.719; O -1.350 0.648 1.609; H -4.500 2.009 -1.958; H -3.741 0.669 -2.880; H -3.005 2.283 -2.914; H -4.128 1.887 0.273; H -3.342 0.622 3.333; H -4.213 1.975 2.536; H -2.608 2.238 3.295"}}], "notes_on_the_results": {"doubts": ["ωB97M-V is 0.38 eV from CCSD(T) for the anion's vertical detachment energy, so the main value is unsure.", "CCSD(T) is unsure, since its triples move it by 0.82 eV for e⁻ + Ir(acac) → Ir⁺ + acac + 2 e⁻ (and over 0.6 eV for 2 more thresholds).", "The spin–orbit shift, which is only rough for a transition metal's ions, is 0.36 eV for Ir(acac) → Ir + acac (and over 0.3 eV for 4 more thresholds).", "The doublet of Ir(acac)⁻ lies too close to its quartet to be sure of its spin.", "The methods disagree on the spin of Ir⁺: the triplet is lower in ωB97M-V, by up to 0.13 eV. The relaxed Ir⁺ is taken as the quintet in every method.", "In the reference determinant of CCSD(T), Ir(acac)⁻ at the neutral's structure is a mixture of spins (⟨S²⟩ is 1.06, against 0.75 for a pure doublet), which makes CCSD(T) and B2GP-PLYP-D3(BJ) less sure.", "In r²SCAN-D4, Ir(acac) at the anion's structure slid away from the electronic state that it started in.", "The lowest state of Ir(acac) at the anion's structure differs from the anion's by more than one electron's orbital, so a spectrum's first strong band may be another's."]}, "run_times": ["ωB97X-D3(BJ) relaxations of a neutral species, with its vibrations, and its single points in four functionals and with spin–orbit coupling, and its ions at that structure, its Hartree–Fock orbitals and its dipole in small fields, in PySCF, 2 runs (14 to 15 atoms): 653 to 1,564 s each on 8 vCPUs (AMD EPYC).", "CCSD(T) in a quadruple-zeta basis, in PySCF, 5 runs (15 atoms): 1,113 to 12,870 s each on 32 vCPUs (AMD EPYC).", "search over the ions' shapes, conformers and spins, with the learned potential OrbMol-v2, 2 runs (14 to 15 atoms): 81 to 151 s each on 4 vCPUs (AMD EPYC).", "ωB97X-D3(BJ) relaxations of a cation, with its vibrations, and its single points in four functionals and with spin–orbit coupling, in PySCF, 2 runs (14 to 15 atoms): 431 to 1,464 s each on 8 vCPUs (AMD EPYC).", "ωB97X-D3(BJ) relaxations of an anion, with its vibrations, and its single points in four functionals and with spin–orbit coupling, in PySCF, 2 runs (14 to 15 atoms): 517 to 3,616 s each on 8 vCPUs (AMD EPYC, Intel Xeon).", "CCSD(T) in a quadruple-zeta basis, in PySCF, with no result as it passed its time limit: 21,604 s on 32 vCPUs (Intel Xeon).", "CCSD(T) in a quadruple-zeta basis, in PySCF (15 atoms): 18,778 s on 60 vCPUs (Intel Xeon).", "ωB97X-D3(BJ) relaxations of a neutral species, with its vibrations, and its single points in four functionals and with spin–orbit coupling, and its ions at that structure, its Hartree–Fock orbitals and its dipole in small fields, in PySCF (1 atoms): 168 s on 4 vCPUs (AMD EPYC).", "CCSD(T) in a quadruple-zeta basis, in PySCF, 3 runs (1 atoms): 50 to 87 s each on 4 vCPUs (AMD EPYC).", "ωB97X-D3(BJ) relaxations of a cation, with its vibrations, and its single points in four functionals and with spin–orbit coupling, in PySCF (1 atoms): 110 s on 4 vCPUs (AMD EPYC).", "ωB97X-D3(BJ) relaxations of an anion, with its vibrations, and its single points in four functionals and with spin–orbit coupling, in PySCF (1 atoms): 156 s on 4 vCPUs (Intel Xeon).", "CCSD(T) in a quadruple-zeta basis, in PySCF, 6 runs (14 atoms): 240 to 1,885 s each on 16 vCPUs (AMD EPYC, Intel Xeon)."]}